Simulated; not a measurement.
{"property": "binding of a point defect to a dislocation", "host": "Si", "host_structure": "diamond-cubic", "dislocation": "perfect screw dislocation", "burgers_vector": "1/2⟨110⟩, 3.85 Å long", "line": "⟨110⟩", "form": "glide set, reconstructed with a double period, which in r²SCAN lies 0.08 eV/Å above the lowest form found", "defect": "interstitial K", "series": ["Interstitials at the perfect screw dislocation (glide set) in Si, by defect", "Interstitial K at the dislocations of Si, by dislocation", "Interstitial K at the perfect screw dislocation (glide set) in diamond-cubic elements, by host"], "definition": "The defect's energy in the perfect crystal less that at its best place found at the core, each over the same cell without it, so that a positive value means attraction. The defect is defined by the atoms added and removed, and may take any shape. The main value has the Fermi level at the middle of each method's own gap, and on each side the charge that HSE06 makes stable there, among those found. The cores' own bands keep their filling.", "cell": "A periodic cell of 576 atoms, 15.4 Å long along the line, has two straight dislocations of opposite sign. Each lies 19 Å from the nearest other, and the cell was strained to cancel its mean stress, except along the line. They were begun undissociated, and the cell is too small for widely split partials. One dislocation takes the defect.", "method": "Plane-wave PAW DFT in our DFT code, at 0 K, with no vibrations or spin–orbit coupling. Every run has a cutoff of 330 eV (the middle of its fade, and below the program's default for many elements) and Gaussian smearing of 0.01 eV. r²SCAN relaxed the structures, at its own lattice. The values in HSE06 and a dielectric-dependent r²SCAN hybrid (8.5% exact exchange, which is 1/ε∞ in r²SCAN) are single points on those. Each supercell's energy follows our DFT code's search for lower electronic states, magnetic ones included. The reference is a perfect supercell of 576 atoms with the same length along the line. Forces are under 0.02 eV/Å, at the k-point (¼, ¼, ¼). Charged cells have Kumagai and Oba's correction, with r²SCAN's static permittivity (a mean of 11.7), and the two cells are aligned by the potential at the atoms farthest from the cores. A charge counts only where our own test finds its carriers bound to the defect, and not spread through the cell or along a core. A carrier that only a hybrid's own relaxation would trap is missed.", "search": "At the core the learned potential PET-MAD made 96 relaxations, from unlike hollows and other places and from random leaps. At each charge of the main search another learned potential relaxed 76 starts. In 56 more in all, the interstitial had changed places with a near atom. DFT relaxed 10 structures: the lowest of those, and at other charges its own lowest. The perfect crystal was searched likewise, with 13 in DFT.", "known_errors": "This kind of calculation missed its small check against measurements. In Si, r²SCAN binds neutral O 44% and neutral B 90% more strongly than measured, and neutral Au 53% more weakly, though measurements average over sites. A weaker check of sites, mostly against images of nitride alloys, passed with 9 of 10: in eight cases in GaN, AlN and diamond (four from one experiment) r²SCAN puts the solute on the observed side of the core, as its size alone would, and in GaN it picks the dislocation that gathers more Al, but not the one that gathers more Mg. Binding energies in other hosts, and the charge levels, are unchecked. In 15 repeats, a cell with 1.8 times the atoms changed r²SCAN's binding by 0.025 eV (3%) on average, and by up to 0.08 eV (20%) for a charged dopant in GaAs. In 5, a longer line changed it by 0.016 eV (1%) on average. In 29 random cases, two searches from different seeds, one twice as wide and neither with exchanges of atoms, gave main values within 0.05 eV in 25. For a vacancy and an interstitial in SiC they differed by 0.6 and 0.7 eV (19 and 66%). In 6 cases the energy at some charge differed by over 0.1 eV, so the other charges and the levels are less sure. On 67 bindings in 14 semiconductors, r²SCAN in VASP differed by 0.024 eV (2%) on average, and at most by 0.18 eV (43%), for Cu in InP. That leaves out five in which VASP ended in another spin state, and those in which it gave no value. In 58 tests of r²SCAN, PBEsol and RPBE on small cells, these settings gave forces within 0.5% of those at 600 eV with the default cores.", "doubts": ["Some of these results are doubtful; see the notes after them."], "charge": {"at_the_core": 1, "in_the_perfect_crystal": 1}, "binding_energy_eV": {"r²SCAN": 4.93, "HSE06": 5.01, "dielectric-dependent r²SCAN hybrid": 5.02}, "agreement": "All find attraction. They span 0.09 eV, or 2% of their mean size.", "by_charge": {"+3": {"r²SCAN at the core": "leaves holes in a band", "r²SCAN in the perfect crystal": "leaves holes in a band"}, "+2": {"r²SCAN at the core": "not calculated", "r²SCAN in the perfect crystal": "7 Si at 2.70–3.36 Å, 1.0 μB, and metastable, as freeing carriers to a band gains 0.78 eV"}, "+1": {"r²SCAN at the core": "12 Si at 3.00–3.71 Å, 0.0 μB", "r²SCAN in the perfect crystal": "10 Si at 2.59–2.85 Å, 0.0 μB", "binding_eV": {"r²SCAN": 4.93, "HSE06": 5.01}}, "0": {"r²SCAN at the core": "11 Si at 3.04–3.75 Å, 1.0 μB, but not stable while the clean core is neutral, so the core itself may hold these carriers", "r²SCAN in the perfect crystal": "8 Si at 2.70–3.19 Å, 1.0 μB"}, "−1": {"r²SCAN at the core": "leaves electrons in a band", "r²SCAN in the perfect crystal": "8 Si at 2.78–3.14 Å, 0.0 μB"}, "−3": {"r²SCAN at the core": "not calculated", "r²SCAN in the perfect crystal": "leaves electrons in a band"}}, "charge_levels": {"about": "Transitions between the charges that count, in eV above the perfect crystal's valence edge, so with no shallow, hydrogen-like ones. HSE06 has only the charges that r²SCAN makes stable in or near its gap, at the core or in the crystal. The core's are given only within the window in which the clean core stays neutral, as judged by the clean array's bands and by opening a bond to trap two carriers.", "r²SCAN": {"crystal's_gap": 0.77, "in_the_perfect_crystal": {"+1/−1": 0.56}, "window": [0.21, 0.57], "at_the_core": "none found", "binding_eV_with_the_Fermi_level_at_the_window's_ends": [4.93, 4.92]}, "HSE06": {"crystal's_gap": 1.15, "in_the_perfect_crystal": {"+1/−1": 0.87}, "window": [0.22, 0.95], "at_the_core": "none found", "binding_eV_with_the_Fermi_level_at_the_window's_ends": [5.01, 4.86]}}, "by_place": {"about": "r²SCAN's binding at each unlike place that it relaxed, with the charge +1 there and in the perfect crystal.", "columns": ["x from the core's middle (Å)", "y", "the clean site's volume (% over the crystal's)", "nearest atoms", "binding (eV)"], "rows": [[1.8, 2.5, 2.0, "12 Si at 3.00–3.71 Å", 4.93], [4.2, 0.5, 0.5, "11 Si at 2.77–3.22 Å", 4.88], [-0.2, 0.1, 4.7, "12 Si at 3.05–3.71 Å", 3.15], [-1.2, 0.8, 4.7, "11 Si at 2.82–3.44 Å", 2.74], [0.2, 1.4, 3.4, "10 Si at 2.71–3.24 Å", 2.32]]}, "structures_in_r²SCAN": {"about": "Of the main states. Atoms are given in Å from the guest, with z along the line, and at the core y normal to {111}. The crystal's nearest neighbours are 2.36 Å apart. An interstitial's clean site is the six nearest atoms of the clean cell. A Löwdin charge depends on its basis, and suits only a comparison of the two places.", "clean_core": {"period_ang": 7.7, "in_7.70_ang_of_line": {"rings_of_3_4_5_or_7_atoms": {"5": 4, "7": 8}, "atoms_without_their_four_usual_neighbours": {}}, "shortest_and_longest_bonds_ang": {"Si–Si": [2.29, 2.52]}, "least_and_greatest_bond_angle_deg": [92, 126]}, "at_the_core": {"ang_from_the_core's_middle": 3.1, "clean_site's_Voronoi_volume_percent_over_the_crystal's": 2.0, "electron's_potential_energy_at_the_clean_site_over_the_far_atoms'_eV": -0.1, "nearest_atoms": "12 Si at 3.00–3.71 Å", "host_atoms_that_moved_over_0.3_bonds": 4, "Lowdin_charge_e": 0.84, "moment_added_to_the_cell_muB": 0.0, "charge_correction_eV": 0.07, "atoms": ["K 0.00 0.00 0.00", "Si 1.31 -0.04 -2.69", "Si -0.61 1.30 2.65", "Si 1.32 -0.05 2.89", "Si -0.64 1.28 -2.89", "Si -2.66 0.38 1.90", "Si 1.11 -2.31 -2.08", "Si 1.19 -2.27 2.09", "Si -2.64 0.35 -1.98", "Si -2.61 -1.93 -1.26", "Si -2.62 -1.90 1.31", "Si 2.13 -2.95 0.00", "Si 3.20 0.98 -1.60", "Si -0.29 3.42 1.56", "Si -3.67 1.24 -0.05", "Si -0.98 -3.04 2.51", "Si -1.05 -3.06 -2.70", "Si 3.32 1.01 2.39"]}, "in_the_perfect_crystal": {"nearest_atoms": "10 Si at 2.59–2.85 Å", "host_atoms_that_moved_over_0.3_bonds": 0, "Lowdin_charge_e": 0.85, "moment_added_to_the_cell_muB": 0.0, "charge_correction_eV": 0.07, "atoms": ["K 0.00 0.00 0.00", "Si 1.23 -0.87 2.11", "Si 1.23 -0.87 -2.11", "Si -2.44 -0.87 0.00", "Si 0.00 2.59 0.00", "Si -2.32 1.64 0.00", "Si 1.17 1.64 -2.00", "Si 1.17 1.64 2.00", "Si -1.16 -1.65 -2.00", "Si -1.16 -1.65 2.00", "Si 2.32 -1.64 0.00"]}}, "notes_on_the_results": {"doubts": ["Atoms over two bonds from the defect moved by up to 1.5 Å, so the core has shifted or been rebuilt, and the value holds for one defect in each 15 Å of line."]}, "run_times": ["r²SCAN relaxation of the host alone in the dipole's cell, with a search for lower electronic states, in our DFT code (576 atoms): 301 s on 32 vCPUs (AMD EPYC).", "a search of a defect's sites and shapes, with the learned potential PET-MAD, 2 runs (576 atoms): 290 to 424 s each on 16 vCPUs (AMD EPYC).", "r²SCAN relaxation of the defect in the dipole's cell, with a search for lower electronic states, in our DFT code, 10 runs (577 atoms): 25 to 103 s each on one H100.", "relaxations with a learned potential, and not DFT, 13 runs (577 atoms): 8 to 24 s each on one shared H100.", "r²SCAN relaxation of the host after the guest has left, in the dipole's cell, with a search for lower electronic states, in our DFT code, 2 runs (576 atoms): 25 to 34 s each on one H100.", "r²SCAN relaxation of the host after the guest has left, in the dipole's cell, with a search for lower electronic states, in our DFT code, 2 runs (576 atoms): 518 to 683 s each on 32 vCPUs (AMD EPYC, Intel Xeon).", "HSE06 single point of the defect in the dipole's cell, with a search for lower electronic states, in our DFT code (577 atoms): 50 s on one H100.", "HSE06 single point of the host alone in the dipole's cell, with a search for lower electronic states, in our DFT code (576 atoms): 44 s on one H200.", "r²SCAN relaxation of carriers that the clean core traps, in the dipole's cell, with a search for lower electronic states, in our DFT code, 2 runs (576 atoms): 362 to 719 s each on 32 vCPUs (AMD EPYC).", "dielectric-dependent r²SCAN hybrid single point of the defect in the dipole's cell, with a search for lower electronic states, in our DFT code (577 atoms): 59 s on one H100.", "dielectric-dependent r²SCAN hybrid single point of the host alone in the dipole's cell, with a search for lower electronic states, in our DFT code (576 atoms): 59 s on one H200.", "r²SCAN relaxation of the host alone in the perfect supercell, with a search for lower electronic states, in our DFT code (576 atoms): 321 s on 32 vCPUs (AMD EPYC).", "r²SCAN relaxation of the defect in the perfect supercell, with a search for lower electronic states, in our DFT code, 13 runs (577 atoms): 25 to 126 s each on one H100.", "HSE06 single point of the defect in the perfect supercell, with a search for lower electronic states, in our DFT code, 2 runs (577 atoms): 47 to 53 s each on one H100.", "HSE06 single point of the host alone in the perfect supercell, with a search for lower electronic states, in our DFT code (576 atoms): 47 s on one H100.", "dielectric-dependent r²SCAN hybrid single point of the defect in the perfect supercell, with a search for lower electronic states, in our DFT code (577 atoms): 60 s on one H100.", "dielectric-dependent r²SCAN hybrid single point of the host alone in the perfect supercell, with a search for lower electronic states, in our DFT code (576 atoms): 56 s on one H200."]}